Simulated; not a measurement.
{"formula": "Sc2CF2", "space_group": "P-3m1", "property": "point defect", "of": {"defect": "Zr on Sc's site"}, "method": {"name": "HSE06 supercell at one k-point, with the atoms held where r²SCAN+rVV10 left them after a search in PBEsol, and corrected for its size", "program": "VASP 6.6.1, with our DFT code for the band gap and the permittivities, and pydefect 0.10.1 for the correction"}, "notes": ["Charges from +1 to −3 were calculated, in a supercell of 90 atoms whose images lie 9.9 Å apart. There, at one mean-value k-point, away from Γ, VASP relaxed 18 defect structures with PBEsol, and then, with r²SCAN+rVV10, the best at each charge that the defect held. A relaxation stops, often at its first step in the second functional, once it is predicted to gain under 4 meV more in the first or 8 meV in the second, and that gain is counted. One that runs out of steps may have up to 50 meV left. The size correction (after Kumagai and Oba) uses a static permittivity of 10 to 31 by axis.", "Only the nearest neighbours are listed, so longer bonds may be left out.", "The remaining notes are on the crystal's structure and ground state.", "The gap in r²SCAN+rVV10 is typically 20 to 30% too narrow, by our tests."], "caution": "Some of these results are doubtful; see the notes after them.", "structure": {"cell": {"a": 3.302, "c": 6.435}, "sites": [["Sc", "2d", "1/3", "2/3", 0.1954], ["C", "1a", 0, 0, 0], ["F", "2d", "1/3", "2/3", 0.6367]], "relaxed_in": "r²SCAN+rVV10", "starting_structure": "a calculated one from the Open Quantum Materials Database"}, "values": {"host_band_gap_eV": 1.85, "stable_charges": [1, 0], "transition_levels": [{"charges": "+1/0", "above_valence_band_eV": null, "below_conduction_band_eV": null}]}, "ground_state": {"method": "r²SCAN+rVV10", "program": "our DFT code", "energy_above_hull_meV_per_atom": 0, "magnetic_order": "none"}, "notes_on_the_results": {"notes": ["VASP then ran HSE06 on three of the defect's structures and on the perfect cell, with the atoms held. Those are the states that were stable in r²SCAN or might become so, with any other spin that lay lowest in PBEsol but that neither of the two could hold, and the hybrid hasn't tested any other charge. The valence-band top is the perfect cell's highest level, moved by r²SCAN's step from its k-point to the true top, and the gap of 1.9 eV is HSE06's by our DFT code.", "A carrier is widely spread in the hybrid. In so small a cell its exchange with itself and the size correction then make its level too deep, so that isn't settled.", "As the Fermi level rises through the gap, the defect's charge goes from +1 to 0. (+1/0) isn't settled, and came out 1.69 eV above the valence-band top and 0.16 eV below the conduction-band bottom. No negative state was found to be stable in the gap (though the crossing (0/−1) lies only 0.17 eV inside the conduction band).", "Counting from the valence-band top, the study from r²SCAN+rVV10's energies, in the same gap, has (+1/0) at 1.85 eV.", "At a charge of +1, it has 3 C at 2.21 Å and 3 F at 2.27 Å, where Sc had 3 F at 2.19 Å and 3 C at 2.28 Å. At a charge of 0, with one unpaired electron and 50% of the atoms' spin on one Zr and six Sc, it has 3 C at 2.21 Å and 3 F at 2.27 to 2.30 Å, where Sc had 3 F at 2.19 Å and 3 C at 2.28 Å.", "At a charge of 0 a carrier has a wide orbital, which in so small a cell gains up to 0.12 eV too much by exchange with itself, so it may be bound that much less.", "Where Zr has a partly filled d or f shell, its levels are less sure, since its structures and spins come from semilocal functionals, and a hybrid too can misplace such a shell. Not every starting structure settled in the search for a distortion that traps an electron at a charge of +1, so a lower state at a charge of 0 may have been missed. At a charge of −1 the extra electrons spread widely from each of the search's usual starting structures that settled in PBEsol, whose conduction band lies too low. So four distorted starting structures were relaxed again at a k-point where that band lies 0.24 eV higher. None gave a settled structure with those electrons localised in the gap. A DX centre isn't ruled out."], "on_the_method": {"known_error": "Twenty donors' levels were 0.13 eV from measured ones on average, but the eight deeper than 0.1 eV were 0.3 off and the worst 1.2."}}, "run_times": {"this_property": ["Our DFT code, r²SCAN single point, 2 runs (5 atoms): 3 s (726 k-points) and 4 s (196 k-points) on 4 vCPUs (AMD EPYC).", "Our DFT code, r²SCAN single point with band energies, 2 runs (5 atoms, 196 k-points): 3 s (bands at 132 k-points) and 4 s (bands at 22 k-points) on 4 vCPUs (AMD EPYC).", "Our DFT code, HSE06 single point with band energies (5 atoms, 288 k-points, bands at 1 k-point): 20 s on 16 vCPUs (Intel Xeon).", "Our DFT code, r²SCAN single point with band energies (5 atoms, 375 k-points, bands at 4 k-points): 6 s on 4 vCPUs (Intel Xeon).", "Our DFT code, r²SCAN DFPT Γ-point phonons, permittivity and Born charges with their ground state (5 atoms, 288 k-points, further k-points of its own for the field's response): 47 s on 4 vCPUs (Intel Xeon).", "pydefect, finite-size charge corrections, 23 runs: 2 to 4 s each on 4 vCPUs, summing to 63 s.", "Its runs, timed or not, include those on the perfect crystal, and the semilocal search for the defect's structures."]}}